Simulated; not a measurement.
{"formula": "BaCa2", "space_group": "Fd-3m", "property": "magnetic ground state among collinear orders", "method": {"name": "r²SCAN", "program": "dft", "known_error": "On metals with no moment on V to Ni or in an f shell in our tests, it told rightly whether a magnet has a net moment or is an antiferromagnet in 4 of 7, gave moments to 7 of 18 that have no magnetic order, and made weak magnets' moments several times too large. Its competing phases and elements may have used any of our builds. Put on one zero, their energies agreed within 0.13 meV per atom in nine of ten, but about one magnetic run in fifty ended in another state."}, "notes": ["The moments are spins alone, and a site's is that within a sphere whose radius is about 0.4 of its atom's shortest bond."], "caution": "Some of these results are doubtful; see the notes after them.", "structure": {"origin_choice": 2, "cell": {"a": 10.858}, "sites": [["Ba", "8a", 0.125, 0.125, 0.125], ["Ca", "16d", 0.5, 0.5, 0.5]], "relaxed_in": "r²SCAN", "starting_structure": "a calculated one from the Alexandria database"}, "values": {"magnetic_order": "antiferromagnetic", "kind_of_order_is_decided_in_this_method": true, "net_moment_μB_per_formula_unit": 0.0}, "ground_state": {"method": "r²SCAN", "program": "dft", "energy_above_hull_meV_per_atom": 15}, "notes_on_the_results": {"notes": ["By their coarse meshes of k-points, the list's energies can be several meV off.", "The crystal lies 15 meV per atom above another structure of this formula, one built by analogy with a form of BaMg₂, in space group P6_3/mmc.", "Spins are opposed in 2/3 of the Ba–Ba pairs at 7.68 Å and in none at 10.86 Å. The spins form alternating (100) layers, 5.4 Å apart. Only some starts reach its moments, and DFT often gives such a metal moments that the real one lacks, so this one's may not be real.", "This is the lowest state found from five collinear starts. The list's distances and energies, per magnetic atom, are from rougher runs with fewer k-points, on the structure relaxed from parallel spins. With the two compared states relaxed and with the full k-points, this state lies 91 meV per magnetic atom below the state without moments. The atoms that count as magnetic here are half of the Ba.", "In its magnetic order, a distortion strains the crystal by up to 0.8% and shifts atoms by up to 0.02 Å, which is averaged out in the structure that is given."]}}